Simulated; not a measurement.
{"material": "amorphous Si₆₄H₂₄C₁₂ at 2.079 g/cm³", "family": "covalent amorphous films", "design": {"base": "Si", "second": "H", "second_percent": 24, "third": "C", "third_percent": 12, "fourth": null, "fourth_percent": 0, "packing": 92}, "nominal_atomic_percent": {"C": 12.0, "H": 24.0, "Si": 64.0}, "method": "One cell of this glass, which learned potentials quenched from the melt and DFT then relaxed. One cell's values scatter about the glass's. Springs hindered gas molecules from forming while it was hot, and where there is Si they also hinder any O from bonding to C or H. The density is an input. So fast a quench leaves far more dangling bonds than a real film has, and the composition may really crystallise or unmix. VASP then calculated the cells in r²SCAN+rVV10 at one k-point, without spin. A cell counts as relaxed if no force is over 0.15 eV/Å. A learned potential proposes how the ions follow a strain or a field, and directions in which it slides are pinned. That can leave one cell's modulus a fifth too high. The moduli are Voigt's averages, an upper bound. Neighbours are counted within 0.4 Å of the sum of their covalent radii but not across four-membered rings, and their means are over the atoms other than hydrogen. The mean bond length averages each kind of bond's median, and leaves out bonds to hydrogen. The formation energy is from the elements' crystals and molecules, whose runs had their own cutoff and k-meshes, with no correction. The electrons' responses are plain r²SCAN's. The spectrum is of independent electrons on a finer mesh, with the empty bands raised by HSE06's shift. The index is at 633 nm, from ε∞ in a finite field, with that spectrum's dispersion. A defect's absorption can pull a cell's index below √ε∞.", "check_against_measurements": {"summary": "Against measurements on deposited films, at their measured densities, this method's mean error, and its root-mean-square error in a change, were: Young's modulus 15% high and 31% (9 cases, and 4 with no value); index 31% high and 76% (10 cases, and 7 with no value); dielectric constant κ 4% low and 23% (13 cases, and 1 with no value). Over amorphous materials of all sorts, they were 1% high and 2% for 50 bond lengths, and 1% high and 13% for 53 coordination numbers. The index did no better than predicting no change. No formation energy or thermal conductivity was compared.", "properties": {"Young's modulus": {"bar": "missed, with an error in a change of 31%, against a bar of 22% and 143% for predicting no change", "least_change_taken_as_resolved": "37%"}, "dielectric constant κ": {"bar": "missed, with an error in a change of 23%, against a bar of 15% and 40% for predicting no change", "least_change_taken_as_resolved": "27%"}, "mean bond length": {"bar": "missed, with an error in a change of 2.7% among films, against a bar of 2% and 22% for predicting no change", "least_change_taken_as_resolved": "4%"}, "mean coordination number": {"bar": "missed, with an error in a change of 13% (15% among films), against a bar of 10% and 69% for predicting no change", "least_change_taken_as_resolved": "17%"}}, "failed": {"refractive index": "an error in a change of 76%, against a bar of 3.5% and 18% for predicting no change"}}, "caution": "Some of these results are doubtful; see the notes after them.", "atoms_in_the_cell": {"C": 14, "H": 28, "Si": 75}, "density_g_per_cm3": 2.079, "youngs_modulus_gpa": 92.054, "mean_coordination": 3.933, "mean_bond_length_angstrom": 2.255, "formation_energy_ev_per_atom": 0.184, "pressure_gpa": 0.504, "bulk_modulus_gpa": 58.341, "shear_modulus_gpa": 37.208, "failures": [], "structure_from_the_learned_potential": {"cubic_cell_side_angstrom": 12.252, "positions_angstrom": {"C": [[5.803, 12.049, 4.919], [8.047, 10.275, 7.596], [1.349, 7.483, 3.559], [8.979, 2.256, 1.309], [11.038, 4.784, 0.17], [1.301, 11.908, 8.835], [7.612, 11.003, 6.564], [11.743, 0.514, 5.522], [7.173, 9.084, 4.038], [0.096, 0.855, 11.832], [7.08, 1.746, 7.243], [8.356, 1.94, 6.889], [5.119, 11.537, 7.934], [11.907, 1.839, 0.653]], "H": [[11.661, 12.194, 4.598], [3.188, 7.346, 11.75], [8.327, 11.52, 4.007], [7.997, 10.7, 8.597], [7.498, 0.209, 9.864], [10.783, 0.491, 6.034], [1.386, 10.188, 3.941], [8.887, 2.881, 7.036], [0.323, 1.361, 10.893], [8.935, 1.154, 6.411], [4.922, 10.647, 7.32], [1.842, 0.056, 9.692], [1.002, 0.322, 12.135], [11.661, 1.283, 1.564], [10.697, 10.631, 1.785], [3.2, 11.921, 5.913], [3.38, 1.436, 8.143], [0.211, 0.0, 6.161], [11.584, 0.101, 11.627], [11.806, 8.147, 1.515], [1.747, 0.061, 7.926], [4.169, 12.071, 7.938], [8.283, 2.221, 3.976], [0.558, 10.17, 1.4], [0.268, 0.006, 8.887], [9.981, 0.679, 3.299], [4.478, 5.345, 0.095], [0.503, 2.478, 0.92]], "Si": [[3.996, 2.287, 11.838], [11.942, 5.558, 6.154], [0.427, 9.197, 6.76], [5.409, 3.36, 10.223], [4.301, 4.747, 4.655], [5.48, 2.064, 1.574], [0.304, 3.598, 7.213], [1.65, 8.94, 4.722], [9.943, 6.375, 12.172], [0.136, 2.248, 5.182], [1.573, 9.451, 0.58], [10.399, 2.916, 0.192], [1.507, 5.944, 4.68], [10.036, 5.167, 4.892], [9.283, 10.72, 1.316], [4.287, 7.901, 7.222], [2.497, 4.338, 7.86], [3.47, 9.069, 9.074], [8.49, 0.546, 0.62], [9.288, 5.352, 8.672], [10.998, 3.753, 9.046], [3.591, 4.889, 9.887], [5.534, 6.38, 0.306], [8.346, 8.469, 7.415], [11.948, 7.253, 2.697], [6.702, 9.586, 11.014], [3.175, 0.052, 2.906], [7.085, 5.442, 1.772], [9.98, 7.184, 3.799], [7.431, 3.266, 1.049], [7.243, 10.83, 4.751], [2.481, 4.274, 3.246], [0.812, 6.786, 9.934], [4.063, 11.296, 4.868], [11.122, 3.572, 3.627], [3.413, 10.987, 0.893], [0.421, 8.979, 10.737], [2.213, 3.976, 11.539], [6.508, 7.28, 10.574], [2.01, 5.271, 1.229], [7.836, 5.647, 5.434], [6.201, 0.064, 0.629], [4.657, 8.017, 1.73], [7.741, 9.188, 2.214], [3.089, 7.114, 10.275], [10.432, 8.346, 10.81], [11.983, 5.025, 1.814], [7.571, 3.596, 11.018], [3.856, 2.581, 7.327], [1.32, 10.034, 8.765], [10.087, 7.535, 8.61], [5.813, 9.967, 0.944], [5.07, 10.741, 9.663], [9.56, 2.38, 10.312], [6.173, 5.742, 3.859], [3.943, 2.499, 5.07], [5.166, 1.111, 3.707], [8.309, 8.013, 5.145], [8.292, 5.769, 10.711], [2.031, 2.028, 3.822], [5.591, 8.036, 3.852], [6.37, 7.24, 8.186], [3.96, 8.994, 5.196], [8.747, 7.055, 1.818], [12.203, 7.219, 7.731], [9.005, 10.155, 11.289], [9.464, 2.054, 3.077], [7.176, 5.129, 7.575], [2.34, 7.573, 1.896], [12.232, 4.716, 10.886], [3.201, 5.978, 6.339], [6.362, 0.09, 6.77], [4.358, 12.238, 11.398], [8.814, 0.191, 10.571], [6.009, 3.082, 7.968]]}}, "structure_relaxed_by_dft": {"cubic_cell_side_angstrom": 12.252, "positions_angstrom": {"C": [[5.804, 12.035, 4.889], [8.042, 10.298, 7.605], [1.345, 7.494, 3.544], [8.979, 2.246, 1.316], [11.022, 4.785, 0.167], [1.329, 11.922, 8.859], [7.631, 11.017, 6.548], [11.711, 0.49, 5.543], [7.188, 9.065, 4.021], [0.089, 0.848, 11.816], [7.074, 1.759, 7.231], [8.348, 1.972, 6.851], [5.124, 11.529, 7.893], [11.913, 1.838, 0.647]], "H": [[11.613, 12.146, 4.631], [3.212, 7.353, 11.764], [8.351, 11.509, 3.99], [7.987, 10.748, 8.602], [7.467, 0.226, 9.838], [10.765, 0.456, 6.087], [1.405, 10.204, 3.954], [8.869, 2.919, 7.012], [0.314, 1.359, 10.876], [8.927, 1.201, 6.343], [4.934, 10.628, 7.285], [1.875, 0.056, 9.724], [0.989, 0.297, 12.118], [11.682, 1.286, 1.57], [10.715, 10.629, 1.742], [3.186, 11.85, 5.938], [3.439, 1.464, 8.248], [0.212, 0.001, 6.172], [11.563, 0.101, 11.609], [11.793, 8.14, 1.488], [1.781, 0.082, 7.951], [4.167, 12.062, 7.885], [8.302, 2.206, 4.002], [0.553, 10.187, 1.382], [0.294, 0.031, 8.909], [10.012, 0.683, 3.309], [4.466, 5.357, 0.112], [0.514, 2.48, 0.906]], "Si": [[3.984, 2.248, 11.846], [11.922, 5.573, 6.166], [0.362, 9.258, 6.725], [5.402, 3.362, 10.247], [4.31, 4.7, 4.681], [5.495, 2.086, 1.588], [0.289, 3.591, 7.199], [1.659, 8.945, 4.73], [9.924, 6.38, 12.168], [0.106, 2.223, 5.169], [1.557, 9.431, 0.57], [10.394, 2.914, 0.195], [1.478, 5.941, 4.675], [10.025, 5.173, 4.893], [9.289, 10.722, 1.312], [4.286, 7.877, 7.229], [2.473, 4.347, 7.861], [3.459, 9.071, 9.072], [8.489, 0.541, 0.604], [9.294, 5.376, 8.677], [11.0, 3.769, 9.044], [3.587, 4.899, 9.888], [5.528, 6.392, 0.299], [8.332, 8.492, 7.437], [11.935, 7.261, 2.69], [6.686, 9.602, 11.014], [3.175, 0.048, 2.926], [7.072, 5.436, 1.79], [9.989, 7.19, 3.81], [7.438, 3.274, 1.038], [7.264, 10.813, 4.738], [2.5, 4.27, 3.267], [0.834, 6.762, 9.916], [4.052, 11.264, 4.864], [11.13, 3.591, 3.634], [3.416, 10.958, 0.897], [0.434, 8.957, 10.713], [2.223, 3.983, 11.552], [6.495, 7.301, 10.565], [2.007, 5.26, 1.253], [7.837, 5.666, 5.438], [6.195, 0.052, 0.672], [4.653, 8.016, 1.753], [7.769, 9.167, 2.206], [3.107, 7.126, 10.287], [10.43, 8.347, 10.803], [11.985, 5.04, 1.814], [7.566, 3.614, 11.019], [3.852, 2.588, 7.364], [1.323, 10.04, 8.746], [10.1, 7.55, 8.584], [5.852, 9.957, 0.964], [5.075, 10.74, 9.633], [9.548, 2.396, 10.301], [6.16, 5.727, 3.88], [3.929, 2.459, 5.11], [5.152, 1.128, 3.695], [8.331, 8.009, 5.164], [8.281, 5.783, 10.698], [2.019, 2.022, 3.841], [5.592, 8.029, 3.865], [6.37, 7.239, 8.183], [3.963, 8.966, 5.202], [8.747, 7.03, 1.828], [12.223, 7.243, 7.732], [9.0, 10.161, 11.279], [9.479, 2.055, 3.093], [7.189, 5.131, 7.585], [2.344, 7.557, 1.886], [12.245, 4.709, 10.888], [3.187, 5.97, 6.328], [6.375, 0.105, 6.745], [4.401, 12.211, 11.395], [8.789, 0.202, 10.546], [6.015, 3.092, 7.986]]}}, "notes_on_the_results": {"known_limit": "A later test found that the cells of amorphous Si₆₄H₂₄C₁₂ at 2.079 g/cm³ (a packing of 92) have partly unmixed. On average, Si is 92% of the atoms in a cell's richer half and 42% in the other, where a random mix would give about 71% and 57%. The means over the cells may therefore depend on their size, and needn't be a uniform film's. "}, "run_times": ["melt and quenches on learned NEPs in LAMMPS, and an anneal on PET-MAD-S 1.6, 6 runs (116 to 117 atoms): 2,950 to 6,928 s each on 4 vCPUs (AMD EPYC, Intel Xeon).", "r²SCAN+rVV10 relaxation in VASP, 6 runs (116 to 117 atoms): 490 to 1,920 s each on 16 vCPUs (AMD EPYC, Intel Xeon).", "r²SCAN response to a field in VASP, 2 runs (117 atoms): 2,013 to 3,257 s each on 16 vCPUs (AMD EPYC).", "r²SCAN+rVV10 force constants in VASP, 2 runs (117 atoms): 991 to 1,248 s each on 16 vCPUs (AMD EPYC).", "r²SCAN+rVV10 elastic constants in VASP, 6 runs (116 to 117 atoms): 1,071 to 1,768 s each on 16 vCPUs (AMD EPYC).", "HSE06 levels in VASP, 4 runs (116 to 117 atoms): 95 to 180 s each on 16 vCPUs (AMD EPYC, Intel Xeon).", "r²SCAN optical spectrum in VASP, 4 runs (116 to 117 atoms): 366 to 781 s each on 16 vCPUs (AMD EPYC, Intel Xeon).", "r²SCAN response to a field in VASP, with no result, 2 runs: 57 to 100 s each on 16 vCPUs (AMD EPYC, Intel Xeon)."]}